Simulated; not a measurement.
{"formula": "(NH4)2NbOF5", "space_group": "C2/c", "property": "orbital make-up of the electronic states", "method": {"name": "r²SCAN+rVV10, with Löwdin's projections of the states", "program": "our DFT code", "known_error": "In our tests on 61 crystals, our DFT code and VASP agreed within 0.05 eV on a centre and 1 point on a share nine times in ten, but another choice of orbitals often changes a share by 10 to 60% of itself, and typically moves a centre by 0.1 eV, or by 0.3 for an early metal's d and 0.7 for a metal's p."}, "notes": ["Our DFT code projects the states on free atoms' orbitals, made orthogonal by Löwdin's method, and our own script averages over energy, so counts and shares are approximate.", "A shell's centre is the mean energy of the middle 80% of its filled states, over all its element's atoms, and its marks are the means around their 10% and 90% points. Its count includes its share of the bonds, so a formally empty shell has one too.", "What a shell has below the lowest energy that is counted, as in the 2s bands of N, O and F, is left out, so its count can be short.", "Energies are from the valence-band top, and states are counted down to −12 eV. A shell may have gaps between its marks, so its centre is a mean and needn't be a level. Weight in a distant band can pull a mark far out, and the centre too.", "The shares of the highest filled and the lowest empty state are means over any states that are degenerate with them. Those within 0.3 eV can differ, since a flatter band nearby can outweigh that state.", "The rest of the states lies in shells that aren't named, such as most elements' outer s, or in no orbital, as between the atoms. Most metals' empty p shells aren't projected on, so their neighbours' counts and shares take in part of that weight.", "The remaining notes are on the crystal's structure and ground state.", "In a wide-gap oxide of Ti, V, Nb, Ta, Mo or W, the gap in r²SCAN+rVV10 is typically 0 to 15% below the measured edge of absorption, by our tests."], "structure": {"cell": {"a": 20.15, "b": 5.881, "c": 14.172, "beta": 134.87}, "sites": [["N", "8f", 0.1202, 0.2452, 0.4377], ["N", "8f", 0.1391, 0.2527, 0.1087], ["H", "8f", 0.0594, 0.1533, 0.3833], ["H", "8f", 0.0899, 0.3382, 0.0983], ["H", "8f", 0.1067, 0.4119, 0.406], ["H", "8f", 0.1261, 0.2713, 0.0243], ["H", "8f", 0.1518, 0.2428, 0.5349], ["H", "8f", 0.1377, 0.082, 0.1237], ["H", "8f", 0.1639, 0.1717, 0.4332], ["H", "8f", 0.2048, 0.3112, 0.1909], ["Nb", "8f", 0.1237, 0.2513, 0.7733], ["O", "8f", 0.105, 0.2861, 0.8759], ["F", "8f", 0.0316, 0.0146, 0.6526], ["F", "8f", 0.0358, 0.4773, 0.6369], ["F", "8f", 0.1615, 0.2086, 0.6657], ["F", "8f", 0.213, 0.0018, 0.8742], ["F", "8f", 0.2207, 0.4785, 0.8598]], "relaxed_in": "r²SCAN+rVV10", "starting_structure": "a calculated one from the Materials Cloud three-dimensional crystals database, as copied in the data set Massive Atomic Diversity"}, "values": {"filled_shells": {"N 2p": {"electrons_per_atom": 4.2, "centre_eV": -5.84, "lower_mark_eV": -6.3, "upper_mark_eV": -3.6}, "H 1s": {"electrons_per_atom": 0.4, "centre_eV": -5.94, "lower_mark_eV": -6.3, "upper_mark_eV": -5.3}, "Nb 4d": {"electrons_per_atom": 2.3, "centre_eV": -3.03, "lower_mark_eV": -4.2, "upper_mark_eV": -0.5}, "O 2p": {"electrons_per_atom": 4.7, "centre_eV": -0.59, "lower_mark_eV": -2.8, "upper_mark_eV": 0.0}, "F 2p": {"electrons_per_atom": 5.6, "centre_eV": -2.17, "lower_mark_eV": -3.7, "upper_mark_eV": -1.0}}, "shares_within_0.3_eV_of_the_valence_band_top_percent": {"O 2p": 67, "F 2p": 22, "Nb 4d": 8, "N 2p": 1, "the rest": 2}, "shares_within_0.3_eV_of_the_conduction_band_bottom_percent": {"Nb 4d": 75, "F 2p": 20, "H 1s": 1, "the rest": 4}, "shares_of_the_highest_filled_state_percent": {"O 2p": 70, "F 2p": 18, "Nb 4d": 9, "the rest": 1}, "shares_of_the_lowest_empty_state_percent": {"Nb 4d": 74, "F 2p": 19, "H 1s": 2, "the rest": 5}}, "ground_state": {"method": "r²SCAN+rVV10", "program": "our DFT code", "energy_above_hull_meV_per_atom": 0, "magnetic_order": "none"}, "run_times": {"this_property": ["Our DFT code, r²SCAN+rVV10 single point with density of states (68 atoms, 5×5×5 k-mesh, 10×10×10 k-mesh for the density of states): 8.2 min on 16 vCPUs (Intel Xeon)."]}}